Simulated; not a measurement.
{"formula": "CoSi", "space_group": "P2_13", "property": "relaxed structure and ground state", "method": {"name": "vdW-DF-cx", "program": "VASP 6.6.1", "in_general": "The crystal is relaxed with density functional theory in VASP, a plane-wave PAW code, using vdW-DF-cx, a nonlocal van der Waals functional, with spin. DFT starts from a learned potential's guess (PET-MAD or PET-OMat) where that lies near the starting structure, and from the starting structure too where the guess goes far. A few collinear magnetic orders are tried wherever a moment survives, and the relaxation keeps the starting symmetry unless such an order lowers it. All this is at 0 K, for perfectly ordered crystals, without zero-point energy, spin–orbit coupling or a Hubbard U. VASP gives the energies, forces and stresses, and our own optimiser moves the atoms and the cell, with the stress corrected for the finite cutoff."}, "values": {"volume_Å3_per_atom": 10.65, "density_g_per_cm3": 6.78, "formation_energy_eV_per_atom": -0.659, "band_gap_eV": 0.0, "magnetic_order": "none"}, "structure": {"cell": {"a": 4.401}, "sites": [["Co", "4a", 0.1042, 0.1042, 0.1042], ["Si", "4a", 0.4068, 0.4068, 0.4068]], "relaxed_in": "vdW-DF-cx", "starting_structure": "a measured one from the Crystallography Open Database", "before_relaxation": {"space_group": "P2_13", "cell": {"a": 4.438}, "sites": [["Co", "4a", 0.11, 0.11, 0.11], ["Si", "4a", 0.407, 0.407, 0.407]]}}, "measured": ["Measured at an unlisted temperature: a = 4.438 Å (Boren, Arkiv foer Kemi, Mineralogi och Geologi, A 11, 1, 1933; COD 1010036). Cells that old were often given in kX units, and so may be 0.2% too short. The relaxed volume is 2.5% smaller. In the measured cell, the relaxed fractional coordinates put every atom within 0.05 Å of its measured place."], "notes_on_the_results": {"notes": ["Relaxed CoSi: space group P2_13, 8 atoms in the primitive cell, 10.65 Å³ per atom, 6.78 g/cm³", "Neighbours: Co has 7 Si (1 at 2.31, 3 at 2.32 and 3 at 2.41 Å) and 6 Co at 2.71 Å. Si has 7 Co (1 at 2.31, 3 at 2.32 and 3 at 2.41 Å) and 6 Si at 2.72 Å.", "Formation energy: −0.659 eV per atom, from ferromagnetic hcp Co (space group P6_3/mmc) and Si (space group Fd-3m).", "Magnetism: no moments. No lower state came from starting with parallel or opposed spins.", "Band gap (vdW-DF-cx): none, as the valence and conduction bands overlap, by at least 0.22 eV. The density of states at the Fermi level, averaged over about 0.1 eV, is 0.16 per eV per atom."]}, "run_times": {"this_calculation": ["The learned potential PET-OMat, first guess at the structure, which DFT may not use (8 atoms): 12 s on 4 vCPUs (AMD EPYC).", "VASP, vdW-DF-cx single point, 7 runs (8 atoms): from 17 s (250 k-points, light settings) to 1.9 min (250 k-points, spin-polarised, light settings) on 16 vCPUs, summing to 5.4 min.", "VASP, vdW-DF-cx single point, 4 runs (16 atoms, spin-polarised, light settings): from 2.0 min (5×5×5 k-mesh) to 3.6 min (216 k-points) on 32 vCPUs, summing to 11 min.", "The learned potential PET-OMat, finite-difference Hessian to precondition DFT's relaxation (8 atoms): 10 s on 4 vCPUs (AMD EPYC).", "VASP, vdW-DF-cx relaxation (8 atoms, 250 k-points, 3 steps): 89 s on 16 vCPUs (AMD EPYC).", "VASP, vdW-DF-cx single point with band energies (8 atoms, 500 k-points, bands at 351 k-points): 2.6 min on 16 vCPUs (AMD EPYC).", "Together these used 8.6 vCPU-hours."]}}